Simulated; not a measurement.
{"formula": "Rb3Np2O5F2", "space_group": "I4/mmm", "property": "refractive index and optical absorption", "method": {"name": "r²SCAN by independent particles, moved to HSE06's gap, without excitons, local fields, phonons or spin–orbit coupling", "program": "dft", "known_error": "We have no test on magnets, and in our tests on 54 other crystals with direct gaps over 1.2 eV, it missed the refractive index measured below the gap by 3% on average."}, "notes": ["Spin–orbit coupling, which is left out, splits a partly filled f shell, and may change the gap and this spectrum markedly.", "The onsets share the error of HSE06's gap. We have no test on such magnets, and in our tests on four magnetic dioxides of actinides HSE06 missed the measured gap by 0.3 eV on average.", "The remaining notes are on the crystal's structure and ground state.", "A partly filled 5f shell has several states in r²SCAN, and a calculation can end in one that is up to 0.1 eV per atom above the lowest, with another gap and another ranking of the magnetic orders.", "The ground state's moments on neptunium are the spins alone, without the orbital moments that spin–orbit coupling brings. The real moments on neptunium, and their order, may be quite different, or they may vanish.", "r²SCAN puts the filled 5f levels of neptunium too high and the empty ones too low, so the real gap may be much wider than r²SCAN's, as it was by 1.5 to 2 eV in our tests of three dioxides.", "r²SCAN can choose the wrong magnetic order, or give one to a crystal that really has none."], "caution": "Some of these results are doubtful; see the notes after them.", "values": {"refractive_index_at_long_wavelengths": 1.89, "electronic_permittivity": 3.59, "refractive_index_at_589_nm": 2.0, "refractive_index_at_589_nm_by_polarisation": {"across c": 2.08, "along c": 1.83}, "birefringence_at_long_wavelengths": 0.187, "birefringence_at_589_nm": 0.255, "abbe_number": null, "onset_of_direct_absorption_at_1_per_μm_eV": 2.74, "onset_above_band_gap_eV": 0.1, "onset_of_direct_absorption_at_10_per_μm_eV": 2.79, "direct_absorption_at_589_nm_per_μm": 0, "efficiency_of_an_ideal_solar_cell_0.5_μm_thick_by_direct_absorption_percent": 8.0}, "structure": {"cell": {"a": 4.318, "c": 23.512}, "sites": [["Rb", "2a", 0, 0, 0], ["Rb", "4e", 0, 0, 0.188], ["Np", "4e", 0, 0, 0.4076], ["O", "2b", 0, 0, 0.5], ["O", "8g", 0, 0.5, 0.0976], ["F", "4e", 0, 0, 0.3073]], "relaxed_in": "r²SCAN", "starting_structure": "a calculated one from the Alexandria database"}, "ground_state": {"method": "r²SCAN", "program": "dft", "energy_above_hull_meV_per_atom": 49, "magnetic_order": "ferromagnetic", "kind_of_order_is_decided_in_this_method": false}, "notes_on_the_results": {"notes": ["Every transition is moved up by 1.84 eV, which makes the least direct gap 2.67 eV, as in HSE06. The band gap in HSE06 is 2.63 eV, and without phonons nothing is absorbed between the two.", "The transition across r²SCAN's least direct gap is forbidden or nearly so: its Kane energy 2|p|²/m is under 0.01 eV. The first transition at that point whose mean Kane energy is 1 eV or more lies 3.01 eV higher.", "The polarisations' onsets lie close together: their spread, from where one reaches 1 per μm to where all do, is 0.04 eV.", "Up to 10 eV, the mean ε₂, smoothed by 0.1 eV, has peaks of 2.9 at 3.1 eV, 3.3 at 7.4 eV and 2.8 at 8.3 eV.", "The mean index rises by 0.1561 from 656 to 486 nm, for an Abbe number of 6.4, which doesn't count, since the crystal absorbs at or near those wavelengths.", "Sunlight (AM1.5G) offers 4.7 mA/cm² above the band gap of 2.63 eV, of which a film 500 nm thick on a mirror, with no reflection at its front, absorbs 3.7. With only the radiative loss of a perfect absorber with that gap, a film's efficiency would be 8.0%. That is as uncertain as the absorption near the edge.", "The shift exceeds the gap that it corrects, so the strength of the absorption near the edge is uncertain. Where that absorption is strong, the index is uncertain too, even at long wavelengths. In a magnet one shift for all transitions is crude, and those within an ion's own shell, which colour many such crystals, are missing. Its magnetic order, with its orbitals, has less symmetry than the given structure, and so adds to any difference between polarisations. Domains, or warmth, would average that part out. With Np, spin–orbit coupling could lower the edge by anything from almost nothing to about 1.2 eV, and no value from this spectrum is corrected for that. If p, d or f levels of Np form a band edge, spin–orbit coupling mixes them, which can brighten a weak or forbidden transition, though not one that parity forbids. r²SCAN misplaces the f levels of Np, so the transitions from or to them are unreliable.", "The order of its spins splits polarisations that the given structure makes alike, so the spread of the onsets is unsure, and the birefringence may owe something to that order.", "The remaining notes are on the crystal's structure and ground state.", "The magnetic order is undecided, since an order that lay near or below parallel spins in rougher runs has no final run on this structure.", "A distortion to a lower symmetry strains the crystal by up to 0.2% and shifts atoms by up to 0.07 Å, which is averaged out in the structure that is given."]}, "run_times": {"this_property": ["HSE06 single point with band energies (24 atoms, 36 k-points, bands at 4 k-points, spin-polarised): 11 min on 16 vCPUs (AMD EPYC).", "HSE06 single point with band energies (24 atoms, 36 k-points, bands at 4 k-points, spin-polarised): 7.3 min on 32 vCPUs (Intel Xeon).", "PBEsol+U single point, 2 runs (24 atoms, 9 k-points, spin-polarised): 66 s to 1.8 min each on 4 vCPUs (Intel Xeon).", "PBEsol+U search for the lowest filling of the orbitals (24 atoms, 9 k-points, spin-polarised, light settings): 17 min on 4 vCPUs (Intel Xeon).", "r²SCAN single point with independent-particle optics, 2 runs (24 atoms, 48 k-points, spin-polarised): 1.7 min (1 k-point for the optics, 81 empty bands) and 6.8 min (135 empty bands, k·p interpolation between the k-points) on 16 vCPUs.", "Together these used 11 vCPU-hours."]}}